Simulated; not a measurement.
{"formula": "YWN3", "space_group": "R3c", "property": "Seebeck coefficient against doping and temperature", "of": {"carriers": "electrons"}, "method": {"name": "Boltzmann equation at a constant relaxation time, on r²SCAN's bands with spin–orbit coupling", "program": "The DFT code and BoltzTraP2 26.3.1", "known_error": "In our only tests with gaps over 1 eV in r²SCAN, on three oxides and TiCoSb, whose gaps reach 2.2 eV, it fell short of all 14 measured coefficients, typically by a third."}, "notes": ["BoltzTraP2 interpolated the bands from 470 k-points that symmetry leaves distinct, and misses further points near the edges by about 2 meV.", "Each mass is that of one parabolic band with as many electrons and the same conductivity or Seebeck coefficient.", "The values without an axis are for grains of all orientations side by side.", "While one sign of carrier conducts, the coefficient depends on how the relaxation time changes with energy, and not on its length. The second set of values has scattering in proportion to the density of states, which in doped crystals missed measurements by more, nearly always falling short, and sometimes had the wrong sign.", "The highest power factor is sought among the dopings of 10¹⁷ to 10²¹ per cm³ that give the coefficient the carriers' own sign, and leave the Fermi level within 0.5 eV of the gap.", "Doping only moves the Fermi level in the static crystal's bands, which is crude at 10²¹ per cm³. Phonon drag and polarons are left out, and whether the crystal can be so doped or so heated isn't calculated.", "The remaining notes are on the crystal's structure and ground state.", "The gap in r²SCAN is typically 20 to 30% too narrow, by our tests.", "With spin–orbit coupling a gap in r²SCAN is usually too narrow, so it needn't be nearer the real one than the gap without."], "caution": "Some of these results are doubtful; see the notes after them.", "values": {"net_doping_per_cm3": [1e+18, 1e+19, 1e+20, 1e+21], "seebeck_coefficient_microvolt_per_K": {"300 K": [-606, -408, -217, -54], "600 K": [-683, -485, -288, -105], "900 K": [-729, -530, -333, -146]}, "seebeck_coefficient_with_scattering_by_density_of_states_microvolt_per_K": {"300 K": [-552, -356, -172, -33], "600 K": [-641, -443, -248, -66], "900 K": [-684, -486, -288, -98]}, "seebeck_coefficient_by_axis_microvolt_per_K": {"a": {"300 K": [-602, -404, -213, -53], "600 K": [-680, -482, -286, -104], "900 K": [-727, -529, -332, -146]}, "c": {"300 K": [-614, -416, -225, -56], "600 K": [-688, -490, -293, -106], "900 K": [-732, -533, -336, -147]}}, "conductivity_over_relaxation_time_1e18_per_ohm_m_s": {"300 K": [0.047, 0.47, 4.5, 37], "600 K": [0.04, 0.4, 3.9, 33], "900 K": [0.034, 0.34, 3.3, 28]}, "conductivity_over_relaxation_time_by_axis_1e18_per_ohm_m_s": {"a": {"300 K": [0.048, 0.47, 4.6, 36], "600 K": [0.039, 0.39, 3.9, 32], "900 K": [0.033, 0.33, 3.2, 28]}, "c": {"300 K": [0.045, 0.45, 4.5, 40], "600 K": [0.041, 0.41, 4.0, 35], "900 K": [0.035, 0.35, 3.4, 30]}}, "undoped_seebeck_coefficient_microvolt_per_K": {"900 K": -397}, "undoped_seebeck_coefficient_with_scattering_by_density_of_states_microvolt_per_K": {"900 K": -754}, "undoped_seebeck_coefficient_by_axis_microvolt_per_K": {"a": {"900 K": -376}, "c": {"900 K": -437}}, "undoped_conductivity_over_relaxation_time_1e18_per_ohm_m_s": {"900 K": 0.00064}, "undoped_conductivity_over_relaxation_time_by_axis_1e18_per_ohm_m_s": {"a": {"900 K": 0.00064}, "c": {"900 K": 0.00065}}, "undoped_carriers_of_each_sign_per_cm3": {"900 K": 1.3e+16}, "fermi_level_above_the_conduction_band_bottom_eV": {"300 K": [-0.12, -0.06, 0.01, 0.14], "600 K": [-0.3, -0.18, -0.05, 0.12], "900 K": [-0.49, -0.31, -0.13, 0.09]}, "conductivity_mass_in_electron_masses": {"300 K": [0.6, 0.61, 0.62, 0.75], "600 K": [0.71, 0.71, 0.72, 0.86], "900 K": [0.84, 0.84, 0.85, 0.99]}, "seebeck_mass_in_electron_masses": {"300 K": [2.4, 2.4, 2.4, 1.8], "600 K": [2.2, 2.2, 2.1, 1.9], "900 K": [2.1, 2.1, 2.0, 2.0]}, "highest_power_factor_over_relaxation_time_1e10_W_per_m_K2_s": {"300 K": 24, "600 K": 45, "900 K": 62}, "doping_at_that_power_factor_per_cm3": {"300 K": 2e+20, "600 K": 4e+20, "900 K": 7e+20}, "seebeck_coefficient_at_that_power_factor_microvolt_per_K": {"300 K": -153, "600 K": -174, "900 K": -175}, "gap_of_these_bands_eV": 1.72}, "structure": {"cell": {"a": 5.544, "c": 13.78}, "sites": [["Y", "6a", 0, 0, 0], ["W", "6a", 0, 0, 0.2412], ["N", "18b", 0.0857, 0.3364, 0.3018]], "relaxed_in": "r²SCAN", "starting_structure": "a calculated one from the Materials Project"}, "ground_state": {"method": "r²SCAN", "program": "dft", "energy_above_hull_meV_per_atom": 46, "magnetic_order": "none"}, "notes_on_the_results": {"notes": ["The bands have a gap of 1.72 eV, against a gap of 1.89 eV without spin–orbit coupling.", "Within 0.3 eV of their bottom, the conduction bands have minima at a point near k = (0.35, 0.35, 0) (6 valleys, in one spin–orbit branch) and at a point near k = (0.35, 0.33, 0.01) (6 valleys, in one spin–orbit branch, 0.29 eV higher). Here k is in the reciprocal axes of the conventional cell. Valleys with a barrier of under 15 meV between them count as one. Where the coupling parts the spins, a valley that is named for a point may lie beside it.", "The undoped values hang on the gap, and the coefficient above all on the assumption that electrons and holes have the same relaxation time. At 900 K they hold only for a perfect crystal, since a real one's defects can outnumber so few carriers. At 900 K the coefficient can be tens of μV/K off, since the sums count no state over 18 kT from the Fermi level. At 300 and 600 K the gap is too wide for the sums to give them.", "The remaining notes are on the crystal's structure and ground state.", "The crystal lies 46 meV per atom above another structure of this formula, one from our own calculations in space group Pnma."]}, "run_times": {"this_property": ["r²SCAN+SOC single point with band energies, 3 runs (10 atoms, 4×4×4 k-mesh): from 12 s (bands at 44 k-points) to 50 s (bands at 196 k-points) on 16 vCPUs, summing to 89 s.", "BoltzTraP2, band interpolation and Boltzmann transport (10 atoms, 18 bands, 470 irreducible k-points): 11 s on 4 vCPUs (AMD EPYC).", "BoltzTraP2, band interpolation and search for valleys (10 atoms, 18 bands, 470 irreducible k-points): 4 s on 4 vCPUs (AMD EPYC).", "Together these used 25 vCPU-minutes."]}}